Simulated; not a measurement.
{"formula": "Cu2CdGeTeSe3", "space_group": "Cm", "property": "surface energy and band edges", "of": {"face": "(2 0 -1)", "terminations": ["CdSe2, with Ge at 0.10 Å beneath it as cut", "Te, with 2 Cu at 0.17 Å beneath it as cut"]}, "method": {"name": "r²SCAN+rVV10 on a slab, with HSE06 for the band edges that are marked so", "program": "dft", "known_error": "In our tests on ten faces, ionisation energies were on average 0.4 eV off in HSE06 and 0.8 in r²SCAN, and up to 1.1 and 1.7 too low (MgO), and seven faces' affinities 0.3 and 0.4 eV off on average, and up to 0.9 and 1.2; the surface energy is untested."}, "notes": ["The band edges given are the crystal's own.", "The surface stress is rough: in our test on one face of a metal, it went from 0.8 to 1.9 N/m with the mesh and the thickness.", "The cut breaks 4.3 Cu–Se (2.41 Å), 2.2 Cd–Se (2.65 Å) and 2.2 Ge–Te (2.59 Å) bonds per nm², for the two new faces together.", "The slab's two sides differ, so its energy and stress are their means, and any pair of numbers is in the order of the terminations.", "The slab is bare and stoichiometric. A learned potential (PET-OMat) chose its cut and starting positions, from which r²SCAN+rVV10 relaxed it, with its middle held. A reconstruction may have been missed.", "The remaining notes are on the crystal's structure and ground state.", "The ground state's two gaps alone don't show whether spin–orbit coupling has inverted the bands.", "r²SCAN+rVV10 puts Cu's and Ag's filled d levels too high, so such a compound's gap is typically 0.6 to 1.1 eV too narrow, and can close."], "caution": "Some of these results are doubtful; see the notes after them.", "values": {"mean_surface_energy_J_per_m2": 0.58, "ionisation_energy_eV": [5.29, 5.4], "electron_affinity_eV": [5.15, 5.26], "ionisation_energy_hse06_eV": [5.58, 5.83], "electron_affinity_hse06_eV": [4.78, 5.04], "work_function_eV": [5.34, 5.45], "mean_tensile_surface_stress_averaged_over_directions_N_per_m": 0.8, "outer_atoms_move_out_from_slab_middle_A": [{"Cd": -0.5, "Se": 0.05}, {"Te": 0.36}]}, "structure": {"cell": {"a": 8.29, "b": 8.259, "c": 6.937, "beta": 125.91}, "sites": [["Cu", "4b", 0, 0.2365, 0], ["Cd", "2a", 0.4921, 0, 0.4749], ["Ge", "2a", 0.978, 0, 0.4824], ["Te", "2a", 0.3632, 0, 0.7678], ["Se", "2a", 0.8868, 0, 0.7536], ["Se", "4b", 0.3545, 0.2704, 0.2157]], "relaxed_in": "r²SCAN+rVV10", "starting_structure": "a calculated one from the Open Quantum Materials Database", "slab": {"atoms": 40, "thickness_A": 20.7, "surface_cell": {"a": 6.97, "b": 6.97, "gamma": 107.4}}}, "ground_state": {"method": "r²SCAN+rVV10", "program": "dft", "energy_above_hull_meV_per_atom": 17, "magnetic_order": "none"}, "notes_on_the_results": {"notes": ["The slab has no gap, because its faces have states of their own or charge passes between them. Moments or a larger reconstruction could open a gap and lower the energy.", "HSE06 was run on a mesh that is coarse for a slab with no gap, so its band edges are less sure.", "The values leave out spin–orbit coupling, which takes the crystal's gap from 0.14 to 0.07 eV, and can move both band edges. If it inverts the bands, the real face may have states that cross the gap.", "Another cut of this face gives 0.58 J/m², as the mean of its two sides."]}, "run_times": {"this_property": ["The learned potential PET-OMat, first guess at the structure, which DFT may not use (8 atoms): 13 s on 4 vCPUs (AMD EPYC).", "The learned potential PET-OMat, screening and relaxations of candidate slabs, 3 runs (at most 128 atoms): from 42 s (1 face) to 2.7 min (13 faces) on 16 vCPUs, summing to 4.6 min.", "r²SCAN+rVV10 single point, 27 runs: from 23 s (24 atoms, 9 k-points, cell with vacuum) to 8.9 min (64 atoms, 50 k-points, cell with vacuum) on 16 vCPUs (AMD EPYC), summing to 63 min.", "r²SCAN+rVV10 single point, 4 runs: from 29 s (8 atoms, 150 k-points) to 51 s (24 atoms, 9 k-points, cell with vacuum) on 4 vCPUs (AMD EPYC), summing to 2.6 min.", "r²SCAN+rVV10 relaxation in a fixed cell, 13 runs (cell with vacuum): from 42 s (32 atoms, 16 k-points, 5 steps) to 18 min (64 atoms, 21 k-points, 15 steps) on 16 vCPUs (AMD EPYC), summing to 41 min.", "r²SCAN+rVV10 single point with band energies, 2 runs (cell with vacuum): 4.7 min (64 atoms, 15 k-points, bands at 17 k-points) and 5.1 min (32 atoms, 25 k-points, bands at 38 k-points) on 16 vCPUs.", "r²SCAN+rVV10 single point with band energies, 2 runs (8 atoms, bands at 1 k-point): 18 s (75 k-points) and 20 s (100 k-points) on 4 vCPUs (AMD EPYC).", "HSE06 single point with band energies, 2 runs (8 atoms, 75 k-points): 33 s (bands at 5 k-points) and 47 s (bands at 3 k-points) on 16 vCPUs (AMD EPYC).", "HSE06 single point, 4 runs: from 76 s (8 atoms, 75 k-points) to 18 min (24 atoms, 9 k-points, cell with vacuum) on 16 vCPUs (AMD EPYC), summing to 44 min.", "HSE06 single point, 2 runs (48 atoms, cell with vacuum): 39 min (6 k-points) and 1.7 h (8 k-points) on 32 vCPUs (AMD EPYC).", "Together these used 119 vCPU-hours.", "These runs were for 5 cuts of its faces together."]}}